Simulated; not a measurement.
{"formula": "Ca2Pt4SnGe3", "space_group": "P-4m2", "property": "Bader charges", "method": {"name": "r²SCAN, with Bader's analysis of the density", "program": "our DFT code", "known_error": "In our tests on over 100 crystals, our DFT code's and VASP's mean charges of an element differed by 0.01 e in the median, and by about 0.3 e at most, in perchlorates, where our DFT code's match a calculation with all the electrons."}, "notes": ["Sites are numbered by element in the order of the structure's list, and are given only where an element's atoms differ by 0.05 e or more.", "A Bader charge is not an oxidation state: in a salt it's usually smaller, and in an alloy it also counts how the atoms share the space.", "Our own script averages the atoms' charges, and gives any maximum of the density on a bond between two like atoms of a non-metal or metalloid to those atoms.", "Electrons between the atoms, as in an electride, count as an atom's unless the density has a maximum there.", "The values leave out spin–orbit coupling."], "structure": {"cell": {"a": 4.308, "c": 10.531}, "sites": [["Ca", "2g", 0, 0.5, 0.2413], ["Pt", "1a", 0, 0, 0], ["Pt", "1b", 0.5, 0.5, 0], ["Pt", "2g", 0, 0.5, 0.6432], ["Sn", "1c", 0.5, 0.5, 0.5], ["Ge", "1d", 0, 0, 0.5], ["Ge", "2g", 0, 0.5, 0.8743]], "relaxed_in": "r²SCAN", "starting_structure": "a calculated one from the Alexandria database"}, "values": {"mean_charges_e": {"Ca": 1.46, "Pt": -1.12, "Sn": 0.66, "Ge": 0.3}, "charges_of_unlike_sites_e": {"Pt1": -0.87, "Pt2": -0.87, "Pt3": -1.37, "Ge1": 0.19, "Ge2": 0.35}, "mean_basin_volumes_Å3": {"Ca": 13.8, "Pt": 24.7, "Sn": 19.1, "Ge": 16.6}}, "ground_state": {"method": "r²SCAN", "program": "our DFT code", "energy_above_hull_meV_per_atom": 35, "magnetic_order": "none"}, "run_times": {"this_property": ["Our DFT code, r²SCAN single point with Bader charges (10 atoms, 432 k-points): 45 s on 4 vCPUs (AMD EPYC)."]}}